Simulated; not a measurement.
{"formula": "Ba3YInS6", "space_group": "R-3c", "property": "band gap under pressure", "method": {"name": "r²SCAN+rVV10, from cells of slightly less and more volume with the shape and atoms relaxed, at 0 K", "program": "dft", "known_error": "In our tests of r²SCAN on nine mostly stiff crystals without moments, the gap's dE/d ln V was on average 1.0 eV from the measured one and its dE/dP 7 meV per GPa, though a soft crystal's error per GPa can be many times that."}, "notes": ["The remaining notes are on the crystal's structure and ground state.", "The gap in r²SCAN+rVV10 is typically 20 to 30% too narrow, by our tests."], "caution": "Some of these results are doubtful; see the notes after them.", "structure": {"cell": {"a": 12.099, "c": 13.781}, "sites": [["Ba", "18e", 0.3812, 0, 0.25], ["Y", "6a", 0, 0, 0.25], ["In", "6b", 0, 0, 0], ["S", "36f", 0.0277, 0.1836, 0.3826]], "relaxed_in": "r²SCAN+rVV10", "starting_structure": "a guess, made by putting other elements into another crystal's structure, and relaxing or resizing it with learned potentials"}, "values": {"gap_slope_with_pressure_meV_per_GPa": 56.8, "gap_slope_with_log_volume_eV": -3.11, "least_direct_gap_slope_with_log_volume_eV": null, "hydrostatic_bulk_modulus_GPa": 54.7}, "ground_state": {"method": "r²SCAN+rVV10", "program": "dft", "energy_above_hull_meV_per_atom": 0, "band_gap_eV": 2.91, "magnetic_order": "none"}, "notes_on_the_results": {"notes": ["With 2% less and more volume (steps of 0.02 in ln V), and the shape and atoms relaxed, the pressure changes by +1.14 and −1.05 GPa, which is a bulk modulus of 54.7 GPa. Each 1% of volume changes a by 0.36% and c by 0.27%.", "The r²SCAN+rVV10 gap changes by +61 meV when squeezed and by −64 meV when stretched, so dE/d ln V is −3.11 eV and dE/dP is 56.8 meV per GPa.", "The least direct gap changes by +8 meV when squeezed and by −16 meV when stretched. Those make no single slope. The squeezed side alone gives a dE/d ln V of −0.38 eV and the stretched side −0.79, and neither counts as a result."]}, "run_times": {"this_property": ["r²SCAN+rVV10 relaxation in a fixed cell, 5 runs (22 atoms, 80 k-points): from 14 s (2 steps) to 22 s (3 steps) on 16 vCPUs (AMD EPYC), summing to 96 s.", "r²SCAN+rVV10 single point with band energies, 3 runs (22 atoms, 3×3×3 k-mesh, bands at 24 k-points): 12 to 19 s each on 16 vCPUs (AMD EPYC), summing to 44 s.", "Together these used 37 vCPU-minutes."]}}